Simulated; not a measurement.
{"formula": "Mg2Ag3Au2", "space_group": "C2/m", "property": "Bader charges", "method": {"name": "r²SCAN, with Bader's analysis of the density", "program": "our DFT code", "known_error": "In our tests on over 100 crystals, our DFT code's and VASP's mean charges of an element differed by 0.01 e in the median, and by about 0.3 e at most, in perchlorates, where our DFT code's match a calculation with all the electrons."}, "notes": ["Sites are numbered by element in the order of the structure's list, and are given only where an element's atoms differ by 0.05 e or more.", "A Bader charge is not an oxidation state: in a salt it's usually smaller, and in an alloy it also counts how the atoms share the space.", "Our own script averages the atoms' charges, and gives any maximum of the density on a bond between two like atoms of a non-metal or metalloid to those atoms.", "Electrons between the atoms, as in an electride, count as an atom's unless the density has a maximum there.", "The values leave out spin–orbit coupling."], "values": {"mean_charges_e": {"Mg": 1.6, "Ag": -0.3, "Au": -1.14}, "charges_of_unlike_sites_e": {"Ag1": -0.51, "Ag2": -0.2}, "mean_basin_volumes_Å3": {"Mg": 5.9, "Ag": 19.6, "Au": 25.8}}, "structure": {"cell": {"a": 8.925, "b": 4.181, "c": 6.669, "beta": 101.39}, "sites": [["Mg", "4i", 0.2925, 0, 0.843], ["Ag", "2a", 0, 0, 0], ["Ag", "4i", 0.1377, 0, 0.4295], ["Au", "4i", 0.414, 0, 0.2667]], "relaxed_in": "r²SCAN", "starting_structure": "a calculated one from the Alexandria database"}, "ground_state": {"method": "r²SCAN", "program": "our DFT code", "energy_above_hull_meV_per_atom": 58, "magnetic_order": "none"}, "run_times": {"this_property": ["Our DFT code, r²SCAN single point with Bader charges (7 atoms, 784 k-points): 13 s on 16 vCPUs (AMD EPYC)."]}}